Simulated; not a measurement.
{"formula": "AgInGeSe4", "space_group": "I-4", "property": "Seebeck coefficient against doping and temperature", "of": {"carriers": "electrons"}, "method": {"name": "Boltzmann equation at a constant relaxation time, on r²SCAN's bands with spin–orbit coupling and without rVV10", "program": "The DFT code and BoltzTraP2 26.3.1", "known_error": "In our only tests with gaps over 1 eV in r²SCAN, on three oxides and TiCoSb, whose gaps reach 2.2 eV, it fell short of all 14 measured coefficients, typically by a third."}, "notes": ["BoltzTraP2 interpolated the bands from 295 k-points that symmetry leaves distinct, and misses further points near the edges by about 2 meV.", "Each mass is that of one parabolic band with as many electrons and the same conductivity or Seebeck coefficient.", "The values without an axis are for grains of all orientations side by side.", "While one sign of carrier conducts, the coefficient depends on how the relaxation time changes with energy, and not on its length. The second set of values has scattering in proportion to the density of states, which in doped crystals missed measurements by more, nearly always falling short, and sometimes had the wrong sign.", "Doping only moves the Fermi level in the static crystal's bands, which is crude at 10²¹ per cm³. Phonon drag and polarons are left out, and whether the crystal can be so doped or so heated isn't calculated.", "The remaining notes are on the crystal's structure and ground state.", "r²SCAN+rVV10 puts Cu's and Ag's filled d levels too high, so such a compound's gap is typically 0.6 to 1.1 eV too narrow, and can close."], "caution": "Some of these results are doubtful; see the notes after them.", "structure": {"cell": {"a": 5.772, "c": 10.904}, "sites": [["Ag", "2a", 0, 0, 0], ["In", "2c", 0, 0.5, 0.25], ["Ge", "2b", 0, 0, 0.5], ["Se", "8g", 0.2012, 0.2572, 0.6324]], "relaxed_in": "r²SCAN+rVV10", "starting_structure": "a calculated one from the Materials Project"}, "values": {"net_doping_per_cm3": [1e+18, 1e+19, 1e+20, 1e+21], "seebeck_coefficient_microvolt_per_K": {"300 K": [-256, -96, -27, null], "600 K": [-348, -167, -56, null], "900 K": [-409, -221, -91, null]}, "seebeck_coefficient_with_scattering_by_density_of_states_microvolt_per_K": {"300 K": [-202, -57, -2, null], "600 K": [-288, -111, -6, null], "900 K": [-341, -154, -17, null]}, "seebeck_coefficient_by_axis_microvolt_per_K": {"a": {"300 K": [-256, -97, -27, null], "600 K": [-349, -168, -57, null], "900 K": [-410, -222, -93, null]}, "c": {"300 K": [-255, -96, -26, null], "600 K": [-347, -166, -54, null], "900 K": [-407, -219, -87, null]}}, "conductivity_over_relaxation_time_1e18_per_ohm_m_s": {"300 K": [0.17, 1.5, 10, null], "600 K": [0.15, 1.4, 9.7, null], "900 K": [0.13, 1.3, 8.9, null]}, "conductivity_over_relaxation_time_by_axis_1e18_per_ohm_m_s": {"a": {"300 K": [0.18, 1.6, 11, null], "600 K": [0.16, 1.5, 10, null], "900 K": [0.14, 1.4, 9.6, null]}, "c": {"300 K": [0.15, 1.4, 8.7, null], "600 K": [0.13, 1.3, 8.3, null], "900 K": [0.12, 1.1, 7.6, null]}}, "undoped_seebeck_coefficient_microvolt_per_K": {"900 K": -551}, "undoped_seebeck_coefficient_with_scattering_by_density_of_states_microvolt_per_K": {"900 K": -682}, "undoped_seebeck_coefficient_by_axis_microvolt_per_K": {"a": {"900 K": -563}, "c": {"900 K": -521}}, "undoped_conductivity_over_relaxation_time_1e18_per_ohm_m_s": {"900 K": 0.0027}, "undoped_conductivity_over_relaxation_time_by_axis_1e18_per_ohm_m_s": {"a": {"900 K": 0.0029}, "c": {"900 K": 0.0024}}, "undoped_carriers_of_each_sign_per_cm3": {"900 K": 1.8e+16}, "fermi_level_above_the_conduction_band_bottom_eV": {"300 K": [-0.01, 0.1, 0.38, null], "600 K": [-0.08, 0.07, 0.36, null], "900 K": [-0.17, 0.02, 0.33, null]}, "conductivity_mass_in_electron_masses": {"300 K": [0.17, 0.18, 0.28, null], "600 K": [0.19, 0.2, 0.29, null], "900 K": [0.21, 0.22, 0.32, null]}, "seebeck_mass_in_electron_masses": {"300 K": [0.15, 0.16, 0.19, null], "600 K": [0.16, 0.17, 0.2, null], "900 K": [0.17, 0.18, 0.23, null]}, "highest_power_factor_over_relaxation_time_1e10_W_per_m_K2_s": {"300 K": 1.5, "600 K": 4.1, "900 K": 10}, "doping_at_that_power_factor_per_cm3": {"300 K": 5e+18, "600 K": 2e+19, "900 K": 3e+20}, "seebeck_coefficient_at_that_power_factor_microvolt_per_K": {"300 K": -134, "600 K": -137, "900 K": -80}, "with_a_coefficient_of_at_least_100_microvolt_per_K": {"highest_power_factor_over_relaxation_time_1e10_W_per_m_K2_s": {"900 K": 7.4}, "doping_at_that_power_factor_per_cm3": {"900 K": 4e+19}, "seebeck_coefficient_at_that_power_factor_microvolt_per_K": {"900 K": -128}}, "gap_of_these_bands_eV": 1.3}, "ground_state": {"method": "r²SCAN+rVV10", "program": "dft", "energy_above_hull_meV_per_atom": 0, "magnetic_order": "none"}, "notes_on_the_results": {"notes": ["The bands have a gap of 1.30 eV, against a gap of 1.38 eV without spin–orbit coupling.", "Within 0.3 eV of their bottom, the conduction bands have minima at Γ (one valley).", "The undoped values hang on the gap, and the coefficient above all on the assumption that electrons and holes have the same relaxation time. At 900 K they hold only for a perfect crystal, since a real one's defects can outnumber so few carriers. At 300 and 600 K the gap is too wide for the sums to give them.", "A null Seebeck coefficient at one doping is where the Fermi level would lie over 0.5 eV beyond the gap, which wasn't calculated.", "The highest power factor is sought among the dopings of 10¹⁷ to 10²¹ per cm³ that give the coefficient the carriers' own sign, and leave the Fermi level within 0.5 eV of the gap. At 900 K it is still rising at one of those limits. At 900 K its coefficient is under 100 μV/K in size, so the carriers' own conduction of heat would leave a poor thermoelectric."]}, "run_times": {"this_property": ["r²SCAN single point, 2 runs (7 atoms): 7 s (4×4×4 k-mesh) and 16 s (200 k-points) on 4 vCPUs (AMD EPYC).", "r²SCAN single point with band energies, 2 runs (7 atoms, 4×4×4 k-mesh): 11 s (bands at 18 k-points) and 15 s (bands at 62 k-points) on 4 vCPUs (AMD EPYC).", "r²SCAN+SOC single point with band energies, 4 runs (7 atoms, 4×4×4 k-mesh): from 12 s (bands at 34 k-points) to 40 s (bands at 147 k-points) on 16 vCPUs (AMD EPYC), summing to 89 s.", "BoltzTraP2, band interpolation and Boltzmann transport (7 atoms, 14 bands, 295 irreducible k-points): 17 s on 4 vCPUs (AMD EPYC).", "BoltzTraP2, band interpolation and search for valleys (7 atoms, 14 bands, 295 irreducible k-points): 13 s on 4 vCPUs (AMD EPYC).", "Together these used 29 vCPU-minutes."]}}